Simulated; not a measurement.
{"formula": "LiMoF6", "space_group": "C2/m", "property": "band gap", "method": {"name": "HSE06, without phonons or spin–orbit coupling", "program": "dft", "known_error": "In our one test on a magnet of a 4d or 5d metal HSE06's gap was about 2 eV wider than the measured one, and in 44 magnetic insulators of 3d metals it missed by 0.7 eV on average."}, "notes": ["The least direct gap is taken within one spin.", "HSE06's band edges were sought on its k-mesh, at points where the ground state's bands lie at or near their edges, and where its own levels pointed to a narrower gap. So a place that symmetry doesn't fix is usually taken from those bands, and is only rough.", "An atomic sphere holds only a third to three quarters of a 4d or 5d ion's spin.", "Coordinates of k are in the reciprocal axes of the conventional cell.", "The remaining notes are on the crystal's structure and ground state.", "The gap in r²SCAN+U may be too narrow, but a U on Mo or W can also open a gap in a crystal that is really a metal.", "r²SCAN+U can choose the wrong magnetic order, or give one to a crystal that really has none.", "A U can give moments to a compound with one d electron that really has none, as it does the metal SrVO₃, and VO₂, whose ions really pair.", "With a U, an order of the d orbitals can distort a crystal far more than it really does."], "caution": "The crystal's structure or ground state is in some doubt; see the notes after the results.", "structure": {"cell": {"a": 9.06, "b": 5.582, "c": 5.211, "beta": 124.7}, "sites": [["Li", "2a", 0, 0, 0], ["Mo", "2d", 0, 0.5, 0.5], ["F", "4i", 0.2559, 0, 0.1468], ["F", "8j", 0.0517, 0.2564, 0.3138]], "relaxed_in": "r²SCAN+U (U = 2.7 eV on Mo)", "starting_structure": "a calculated one, made by putting other elements into a structure from the Materials Project or the Crystallography Open Database and relaxing it with the learned potential PET-OMat"}, "values": {"band_gap_eV": 2.19, "gap_type": "indirect, but nearly direct", "valence_top_at": "near k = (1.13, 0.03, −0.29)", "conduction_bottom_at": "Γ", "least_direct_gap_eV": 2.2, "least_direct_gap_at": "zone-boundary point k = (1, 0, 0)", "sizes_of_the_largest_moments_within_atomic_spheres_μB": {"Mo": 0.53}}, "ground_state": {"method": "r²SCAN+U", "program": "dft", "energy_above_hull_meV_per_atom": 0, "band_gap_eV": 1.65, "magnetic_order": "ferromagnetic", "kind_of_order_is_decided_in_this_method": false}, "notes_on_the_results": {"notes": ["Both edges belong to the majority spin.", "The remaining notes are on the crystal's structure and ground state.", "The crystal's relaxation moved far from the starting structure.", "The crystal's relaxation began in space group Fm-3m with 8 atoms in the primitive cell, and didn't keep that symmetry.", "The magnetic order is undecided, since the lowest states are too close to rank with confidence.", "The gap depends on the order: in r²SCAN+U and on the same k-points, another state, with opposed spins and no net moment, has a gap that is 0.06 eV wider."]}, "run_times": {"this_property": ["HSE06 single point with band energies (8 atoms, 4×4×4 k-mesh, bands at 3 k-points, spin-polarised): 14 s on 16 vCPUs (AMD EPYC)."]}}